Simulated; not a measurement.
{"formula": "Mg3FeAl8Si10O36", "space_group": "C2", "property": "surface energy and band edges", "of": {"face": "(1 1 0)", "terminations": ["4 O, with Si at 0.24 Å, Si at 0.33 Å, O at 0.48 Å and O at 0.67 Å beneath it as cut", "O, with O at 0.30 Å, Al at 0.45 Å and Si at 0.57 Å beneath it as cut"]}, "method": {"name": "r²SCAN+U (U = 2.5 eV on Fe) on a slab", "program": "dft"}, "notes": ["The cut breaks 4.3 Mg–O (2.09 to 2.12 Å), 3.3 Si–O (1.58 to 1.61 Å) and 1.1 Al–O (1.72 Å) bonds per nm², for the two new faces together.", "The slab's two sides differ, so its energy and stress are their means, and any pair of numbers is in the order of the terminations.", "With a U, the d or f electrons at a face may have several states, and no other was sought.", "The slab is bare and stoichiometric. A learned potential (PET-OMat) chose its cut.", "The remaining notes are on the crystal's structure and ground state.", "In our tests on oxides, the gap in r²SCAN with a U missed measured ones by 0.5 eV on average, and was about as often too wide as too narrow.", "r²SCAN+U can choose the wrong magnetic order, or give one to a crystal that really has none."], "caution": "Some of these results are doubtful; see the notes after them.", "values": {"mean_surface_energy_J_per_m2": null, "ionisation_energy_eV": null, "electron_affinity_eV": null}, "structure": {"cell": {"a": 9.755, "b": 17.137, "c": 9.352, "beta": 89.9}, "sites": [["Mg", "2a", 0, 0.0002, 0], ["Mg", "2a", 0, 0.3251, 0], ["Mg", "2b", 0, 0.3253, 0.5], ["Fe", "2b", 0, -0.0002, 0.5], ["Al", "4c", 0.1917, 0.2133, 0.7506], ["Al", "4c", 0.1923, 0.1122, 0.2495], ["Al", "4c", 0.247, 0.412, 0.5005], ["Al", "4c", 0.2508, 0.4122, 1.0003], ["Si", "2a", 0, 0.1627, 0], ["Si", "2b", 0, 0.1645, 0.5], ["Si", "4c", 0.0789, 0.4699, 0.7518], ["Si", "4c", 0.0779, 0.8543, 0.2496], ["Si", "4c", 0.236, 0.5274, 0.2486], ["Si", "4c", 0.2378, 0.7979, 0.7497], ["O", "4c", 0.0773, 0.4998, 0.2438], ["O", "4c", 0.0803, 0.8278, 0.7485], ["O", "4c", 0.0831, 0.1004, 0.0993], ["O", "4c", 0.083, 0.2263, 0.6002], ["O", "4c", 0.0838, 0.2252, 0.9016], ["O", "4c", 0.0864, 0.1026, 0.4031], ["O", "4c", 0.1006, 0.415, 0.61], ["O", "4c", 0.1039, 0.4147, 0.8922], ["O", "4c", 0.1023, 0.9097, 0.1091], ["O", "4c", 0.1055, 0.9073, 0.3928], ["O", "4c", 0.1876, 0.539, 0.7502], ["O", "4c", 0.1835, 0.7838, 0.2473], ["O", "4c", 0.1895, 0.3362, 0.1089], ["O", "4c", 0.188, 0.3354, 0.392], ["O", "4c", 0.1889, 0.9888, 0.8917], ["O", "4c", 0.1972, 0.9887, 0.6077], ["O", "4c", 0.2514, 0.6189, 0.2497], ["O", "4c", 0.2478, 0.706, 0.7515]], "relaxed_in": "r²SCAN+U (U = 2.5 eV on Fe)", "starting_structure": "a calculated one from the Materials Project", "slab": {"atoms": 174, "thickness_A": 25.4, "surface_cell": {"a": 9.35, "b": 9.86, "gamma": 90.0}}}, "ground_state": {"method": "r²SCAN+U", "program": "dft", "energy_above_hull_meV_per_atom": 3, "magnetic_order": "ferromagnetic", "kind_of_order_is_decided_in_this_method": false}, "notes_on_the_results": {"notes": ["Those differ slightly, which adds to the error of any difference between the runs, and can by itself fail a check.", "As cut, the slab has an electric field inside, from a polar cut or from charge that passes between its sides, and it wasn't relaxed. Another termination of this face needn't have one. Such a field tilts a slab's levels, and makes its energy depend on its thickness. So its figures are unreliable, and none is given as a value.", "The remaining notes are on the crystal's structure and ground state.", "The magnetic order is undecided, since the lowest states are too close to rank with confidence. The spins lie 9.4 Å or more apart and hardly couple, so they would be paramagnetic at all but the lowest temperatures."], "on_the_method": {"known_error": "None applies, since it gives no value."}}, "run_times": {"this_property": ["The learned potential PET-OMat, first guess at the structure, which DFT may not use (58 atoms): 18 s on 4 vCPUs (AMD EPYC).", "The learned potential PET-OMat, screening and relaxations of candidate slabs, 10 runs: from 7 s (at most 96 atoms) to 21 min (at most 200 atoms, 12 faces) on 16 vCPUs, summing to 40 min.", "r²SCAN+U single point, 20 runs (spin-polarised): from 21 s (58 atoms, 3×3×3 k-mesh) to 69 min (290 atoms, 6 k-points, cell with vacuum) on 16 vCPUs, summing to 3.3 h.", "r²SCAN+U single point, 6 runs (spin-polarised, cell with vacuum): from 19 min (174 atoms, 24 k-points) to 2.6 h (290 atoms, 24 k-points) on 32 vCPUs, summing to 5.7 h.", "r²SCAN+U relaxation in a fixed cell, with its SCF unconverged (174 atoms, 2 k-points, spin-polarised, cell with vacuum, 5 steps): 64 min on 32 vCPUs (Intel Xeon).", "r²SCAN+U relaxation in a fixed cell (174 atoms, 2 k-points, spin-polarised, cell with vacuum, 24 steps): 7.8 h on 32 vCPUs (Intel Xeon).", "r²SCAN+U relaxation in a fixed cell, 5 runs (spin-polarised): from 64 s (58 atoms, 24 k-points, 5 steps) to 8.2 min (174 atoms, 6 k-points, cell with vacuum, 11 steps) on 16 vCPUs, summing to 19 min.", "r²SCAN+U single point, with its SCF unconverged, 2 runs (290 atoms, 6 k-points, spin-polarised, cell with vacuum): 2.1 to 2.9 h each on 32 vCPUs (Intel Xeon).", "r²SCAN+U single point, out of memory (290 atoms, 6 k-points, spin-polarised, cell with vacuum): 53 s on 32 vCPUs (Intel Xeon).", "r²SCAN+U single point with band energies, 3 runs (spin-polarised): from 22 s (58 atoms, 12 k-points, bands at 1 k-point) to 14 min (174 atoms, 9 k-points, bands at 14 k-points, cell with vacuum) on 16 vCPUs (Intel Xeon), summing to 15 min.", "HSE06 single point with band energies (58 atoms, 8 k-points, bands at 1 k-point, spin-polarised): 2.1 min on 32 vCPUs (Intel Xeon).", "Together these used 705 vCPU-hours.", "These runs were for 7 cuts of its faces together."]}}